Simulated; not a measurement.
{"formula": "Ba8RhZn2", "space_group": "C2/m", "property": "Bader charges", "method": {"name": "r²SCAN+rVV10, with Bader's analysis of the density", "program": "our DFT code", "known_error": "In our tests on over 100 crystals, our DFT code's and VASP's mean charges of an element differed by 0.01 e in the median, and by about 0.3 e at most, in perchlorates, where our DFT code's match a calculation with all the electrons."}, "notes": ["Sites are numbered by element in the order of the structure's list, and are given only where an element's atoms differ by 0.05 e or more.", "A Bader charge is not an oxidation state: in a salt it's usually smaller, and in an alloy it also counts how the atoms share the space.", "Our own script averages the atoms' charges, and gives any maximum of the density on a bond between two like atoms of a non-metal or metalloid to those atoms.", "Electrons between the atoms, as in an electride, count as an atom's unless the density has a maximum there.", "The remaining notes are on the crystal's structure and ground state.", "r²SCAN+rVV10 can give a metal moments that are too large, or that the real one lacks, and can choose the wrong order."], "caution": "The crystal's structure or ground state is in some doubt; see the notes after the results.", "values": {"mean_charges_e": {"Ba": 0.57, "Rh": -1.85, "Zn": -1.36}, "charges_of_unlike_sites_e": {"Ba1": 0.58, "Ba2": 0.53, "Ba3": 0.59}, "mean_basin_volumes_Å3": {"Ba": 51.8, "Rh": 39.5, "Zn": 45.4}}, "structure": {"cell": {"a": 15.337, "b": 8.409, "c": 8.451, "beta": 90.89}, "sites": [["Ba", "4i", 0.1924, 0, 0.1055], ["Ba", "4i", 0.2952, 0, 0.5976], ["Ba", "8j", 0.0378, 0.2485, 0.7585], ["Rh", "2a", 0, 0, 0], ["Zn", "4i", 0.0874, 0, 0.461]], "relaxed_in": "r²SCAN+rVV10", "starting_structure": "a calculated one from the Alexandria database"}, "ground_state": {"method": "r²SCAN+rVV10", "program": "our DFT code", "energy_above_hull_meV_per_atom": 64, "magnetic_order": "ferromagnetic", "kind_of_order_is_decided_in_this_method": false}, "notes_on_the_results": {"notes": ["The remaining notes are on the crystal's structure and ground state.", "The magnetic order is undecided, since a rougher run with opposed spins, which are slight within the atomic spheres, ended near or below parallel spins and wasn't followed up."]}, "run_times": {"this_property": ["Our DFT code, r²SCAN+rVV10 single point with Bader charges (11 atoms, 180 k-points, spin-polarised): 7.3 min on 16 vCPUs (AMD EPYC)."]}}